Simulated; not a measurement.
{"formula": "MoSI", "space_group": "F-43m", "property": "lattice thermal conductivity", "of": {"temperature_K": 300}, "method": {"name": "the phonons' Boltzmann equation with three-phonon, four-phonon and isotope scattering, and wave-like tunnelling between branches, on forces from r²SCAN", "program": "The DFT code, phono3py 4.13 and FourPhonon 1.3, with our own scripts for the force constants", "known_error": "In our test of r²SCAN near 300 K on 44 crystals that are bonded in three dimensions, it lay typically 13% above single crystals' measured values and 50% above polycrystals', and one in ten was off by a factor of 2."}, "notes": ["The crystal is taken as perfectly ordered, and any mixing of its elements on one kind of site, as in a solid solution, would usually lower the conductivity, and greatly if their masses differ widely.", "The conductivity is a mean over directions, for the perfect lattice as it is at 0 K, whether or not that survives to this temperature.", "The force constants were fitted to the forces in 62 randomly displaced supercells, with Born charges found by perturbation theory with r²SCAN.", "The strongest bonds set the cubic forces' share, which says little of a loosely held atom.", "The carriers' medians are weighted by the heat that each mode carries, and that of the free path needn't be the product of the other two. These medians follow whichever modes still carry the heat, so more scattering can raise them.", "Branches are counted from the lowest at each wavevector.", "The phonons' mesh has 729 wavevectors, and a listed mode's share of the heat is that of all its equivalent wavevectors together. The modes nearest Γ also stand for the longer waves that the mesh misses, so their shares, and those of the lowest frequencies, depend on the mesh.", "Tunnelling between branches is in the conductivity, and is left out of the shares of the heat and of the medians.", "Wavevectors q are in the reciprocal axes of the conventional cell.", "The values leave out spin–orbit coupling."], "values": {"conductivity_W_per_m_K": 4.3, "isotopically_pure_conductivity_W_per_m_K": 4.3, "conductivity_in_100_nm_grains_W_per_m_K": 2.8, "frequency_below_which_heat_is_carried_in_100_nm_grains_cm-1": {"50%": 54, "90%": 92}, "percent_of_heat_by_the_lowest_three_branches_in_100_nm_grains": 81, "lattice_thermal_diffusivity_mm2_per_s": 2.8, "isochoric_heat_capacity_MJ_per_m3_K": 1.55, "heat_carriers": {"median_free_path_nm": 44, "median_speed_km_per_s": 2.3, "median_lifetime_ps": 19, "percent_of_heat_capacity_that_carries_half_the_heat": 1.6}, "frequency_below_which_heat_is_carried_cm-1": {"50%": 49, "90%": 85}, "percent_of_heat_by_frequency_cm-1": {"0 to 20": 10, "20 to 40": 28, "40 to 60": 33, "60 to 80": 17, "80 to 100": 6, "100 to 120": 3, "over 120": 2}, "percent_of_heat_by_branch": {"1": 25, "2": 32, "3": 29, "4": 1, "5": 2, "6": 2, "7 to 36": 7}, "modes_that_carry_the_most_heat": [{"branch": 3, "at": "q = (1/9, 1/9, 1/9)", "equivalent_wavevectors": 8, "frequency_cm-1": 25, "speed_km_per_s": 4.0, "lifetime_ps": 37, "percent_of_heat": 4.1}, {"branch": 3, "at": "q = (1/3, 1/9, 1/9)", "equivalent_wavevectors": 24, "frequency_cm-1": 45, "speed_km_per_s": 3.6, "lifetime_ps": 21, "percent_of_heat": 4.0}, {"branch": 2, "at": "q = (1/9, 1/9, 1/9)", "equivalent_wavevectors": 8, "frequency_cm-1": 14, "speed_km_per_s": 2.2, "lifetime_ps": 91, "percent_of_heat": 3.1}, {"branch": 1, "at": "q = (1/9, 1/9, 1/9)", "equivalent_wavevectors": 8, "frequency_cm-1": 14, "speed_km_per_s": 2.2, "lifetime_ps": 91, "percent_of_heat": 3.1}, {"branch": 3, "at": "q = (2/9, 2/9, 0)", "equivalent_wavevectors": 12, "frequency_cm-1": 39, "speed_km_per_s": 3.6, "lifetime_ps": 28, "percent_of_heat": 3.0}, {"branch": 3, "at": "q = (1/3, 1/3, 1/9)", "equivalent_wavevectors": 24, "frequency_cm-1": 59, "speed_km_per_s": 3.2, "lifetime_ps": 20, "percent_of_heat": 2.8}, {"branch": 3, "at": "q = (2/9, 0, 0)", "equivalent_wavevectors": 6, "frequency_cm-1": 26, "speed_km_per_s": 3.7, "lifetime_ps": 42, "percent_of_heat": 2.7}, {"branch": 2, "at": "q = (5/9, 1/3, 1/9)", "equivalent_wavevectors": 48, "frequency_cm-1": 51, "speed_km_per_s": 2.3, "lifetime_ps": 19, "percent_of_heat": 2.5}], "heat_capacity_weighted_anharmonic_linewidth_percent_of_frequency": 0.74, "cubic_forces_at_classical_thermal_displacements_percent_of_harmonic": 12, "four_phonon_percent_of_heat_carrying_phonons_scattering": 3, "tunnelling_percent_of_conductivity": 2}, "structure": {"cell": {"a": 10.471}, "sites": [["Mo", "16e", 0.0939, 0.0939, 0.0939], ["S", "16e", 0.8738, 0.8738, 0.8738], ["I", "16e", 0.3736, 0.3736, 0.3736]], "relaxed_in": "r²SCAN", "starting_structure": "a calculated one from the Materials Project"}, "ground_state": {"method": "r²SCAN", "program": "dft", "energy_above_hull_meV_per_atom": 0, "magnetic_order": "none"}, "notes_on_the_results": {"notes": ["The conductivity would be 3% higher without four-phonon scattering, and 2% lower in the relaxation-time approximation.", "Our own correction for the longest sound waves, which phono3py's mesh samples poorly, gives 9% of the conductivity.", "The grains' walls are taken to scatter every phonon. The conductivity in grains includes 0.08 W/(m K) of tunnelling, which was calculated again with the walls' scattering added to the modes' widths.", "By the fitted force constants, the lowest optical mode at Γ is 87 cm⁻¹, with 92% of its kinetic energy on I; and the lowest mode of the waves that double the cell, at L, is 50 cm⁻¹, moving the atoms mostly across the wavevector, with 50% of its kinetic energy on I, 37% on Mo and 14% on S. A mode can be low because its atoms are heavy, so these shares needn't show which atom is held most loosely.", "A separate calculation of its harmonic spectrum, by frozen waves, found no imaginary mode at its own wavevectors.", "The remaining notes are on the crystal's structure and ground state.", "At its size, the gap in r²SCAN is typically 20 to 40% too narrow, by our tests, and can be under half the real one."]}, "run_times": {"this_property": ["Drawing of randomly displaced supercells: 1 s on 4 vCPUs (Intel Xeon).", "r²SCAN single point, 66 runs: from 9 s (36 atoms, 9 k-points) to 61 s (60 atoms, 12 k-points) on 16 vCPUs, summing to 25 min.", "r²SCAN DFPT permittivity and Born charges with their ground state (12 atoms, 5×5×5 k-mesh, further k-points of its own for the field's response): 19 s on 16 vCPUs (Intel Xeon).", "phono3py and FourPhonon, phonon Boltzmann transport with three-phonon scattering and randomly sampled four-phonon processes, after a fit of force constants to given forces (12 atoms, 729 three-phonon q-points): 66 s on 16 vCPUs (AMD EPYC).", "Together these used 6.9 vCPU-hours."]}}